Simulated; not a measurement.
{"material": "P6₃/mmc Ti₂AlN(0001) on Fm-3m Pt(111)", "family": "joints between two conductors", "design": {"substrate": "Pt", "film": "Ti2AlN", "fit": 1}, "method": "One abrupt interface between two stoichiometric slabs in vacuum, at 0 K, with the film strained to the substrate. Indices are on the axes of each space group's standard setting. Each crystal was relaxed beforehand in r²SCAN+rVV10 in VASP. The learned potential PET-MAD ranked its faces and endings, and with D3 chose the arrangement, and but for magnetic metals and some other magnets set the film's thinning and inner displacements and each slab's far face, which DFT holds as they are. r²SCAN+rVV10 in our DFT code (PAW, 480 eV, dipole correction) relaxed up to 6 Å on each side of the interface, and the same atoms of each slab alone, for up to three pairs of endings. The values are those of the pair with the highest work of separation less the cost of its two cuts, which is the potential's less what the bare slabs gain in DFT.", "check_against_measurements": {"summary": "The works were compared with published values for 30 pairs. The 6 pairs of solid elements, whose values rest on estimated surface energies, were 0.27 J/m² off (root mean square), but the 24 of a metal on a carbide, nitride or boride, mostly measured as liquid drops and then raised by 28% (the median by which the solid metals' calculated surface energies exceed their liquids' measured surface tensions), were 1.3 J/m² too high on average, and their differences hardly beat predicting none (1.15 against 1.26 J/m²). The work functions of 41 faces, nearly all of elements, were 0.31 eV off, and 0.11 eV too low on average. Works between other compounds, and the distance, are unchecked. About a fifth of the library was added after this comparison: most of its magnets, ordered alloys and semimetals, every crystal of over 24 atoms, and those with Pr, Nd or a noble gas.", "properties": {"work of separation": {"bar": "missed, with an error in a change of 1.18 J/m², against a bar of 0.45 and 1.44 for predicting no change", "least_change_taken_as_resolved": "1.45 J/m²"}, "contact potential": {"bar": "missed, with an error in a change of 0.41 eV, against a bar of 0.30 and 0.82 for predicting no change", "least_change_taken_as_resolved": "0.45 eV"}}}, "warnings": ["Nothing tests how far the two crystals would react in time, or whether this interface could be grown. Other faces, endings or oxygen contents can give very different values."], "substrate": {"formula": "Pt", "space_group": "Fm-3m", "lattice_lengths_A": [3.935, 3.935, 3.935], "face": "(111)", "cells_in_the_ending": 1, "outer_planes_before_relaxing": "Pt, Pt at 2.3 Å", "bare_work_function_eV": 5.85}, "film": {"formula": "Ti2AlN", "space_group": "P6_3/mmc", "lattice_lengths_A": [2.975, 2.975, 13.605], "face": "(0001)", "cells_in_the_ending": 1, "outer_planes_before_relaxing": "Ti, N at 1.2 Å, Ti at 2.3 Å", "on_the_relaxed_bare_face": "each element's outermost atom lies at a depth of 0.0 Å for Ti, 1.2 Å for N and 4.6 Å for Al", "note": "The lattice lengths are the unstrained crystal's, and the bare levels the strained film's.", "bare_work_function_eV": 4.92}, "fit": "12 cells of Ti₂AlN(0001) on 13 of Pt(111), with [01-10] along [3-41], in 87.2 Å² and 174 atoms; the film is strained by −2.6% and −2.6% in the plane and +1.6% along its normal", "values": {"work_of_separation_J_per_m2": 6.59, "shortest_distance_across_A": 2.39, "contact_potential_eV": -0.93}, "standard_errors": {}, "definitions": {"work_of_separation_J_per_m2": "The energy to part the interface into two relaxed slabs, with the film still strained.", "shortest_distance_across_A": "The shortest distance between an atom of the substrate and one of the film.", "contact_potential_eV": "The film's work function less the substrate's, on the bare faces that join."}, "search": ["the learned potential PET-MAD, with D3's dispersion, relaxed 32 placings of 2 pairs of endings, and has a work of separation of 6.95 J/m² for this one", "Ti₂AlN ends, before relaxing and in one cell of its face, in Ti, N at 1.2 Å, Ti at 2.3 Å"], "other_endings": [], "bonding": "shortest distance across 2.39 Å (Ti–Pt, the film's atom first); contacts within 1.17 times their covalent radii and 0.7 Å of both atoms' shortest: Ti–Pt 36.7 per nm² at 2.39–3.14 Å", "structure": {"cell_A": [[-2.783, 9.64, 0.0], [-6.957, -7.23, 0.0], [0.0, 0.0, 38.4]], "symbols": "Pt Pt Pt Pt Pt Pt Pt Pt Pt Pt Pt Pt Pt Pt Pt Pt Pt Pt Pt Pt Pt Pt Pt Pt Pt Pt Pt Pt Pt Pt Pt Pt Pt Pt Pt Pt Pt Pt Pt Pt Pt Pt Pt Pt Pt Pt Pt Pt Pt Pt Pt Pt Pt Pt Pt Pt Pt Pt Pt Pt Pt Pt Pt Pt Pt Pt Pt Pt Pt Pt Pt Pt Pt Pt Pt Pt Pt Pt Al Ti N Ti Al Ti N Ti Al Ti N Ti Al Ti N Ti Al Ti N Ti Al Ti N Ti Al Ti N Ti Al Ti N Ti Al Ti N Ti Al Ti N Ti Al Ti N Ti Al Ti N Ti Al Ti N Ti Al Ti N Ti Al Ti N Ti Al Ti N Ti Al Ti N Ti Al Ti N Ti Al Ti N Ti Al Ti N Ti Al Ti N Ti Al Ti N Ti Al Ti N Ti Al Ti N Ti", "substrate_atoms": 78, "positions_from_the_learned_potential_A": [[-4.17, -4.01, 6.65], [-5.56, -3.21, 8.94], [-5.57, 4.82, 11.19], [-4.17, -4.01, 13.46], [-5.59, -3.19, 15.76], [-5.56, -4.64, 18.16], [-5.56, -1.6, 6.65], [-6.96, -0.8, 8.94], [-4.17, -2.41, 11.19], [-5.56, -1.61, 13.45], [-7.0, -0.81, 15.68], [-7.26, -2.32, 18.13], [-6.96, 0.81, 6.65], [-8.35, 1.61, 8.94], [-5.57, 0.0, 11.19], [-6.95, 0.8, 13.42], [-8.31, 1.67, 15.68], [-8.38, 0.17, 18.0], [-2.78, -1.6, 6.65], [-4.17, -0.8, 8.94], [-4.17, 7.23, 11.19], [-2.76, -1.61, 13.46], [-4.12, -0.84, 15.74], [-4.16, -2.44, 18.13], [-4.17, 0.81, 6.65], [-5.56, 1.61, 8.94], [-2.78, 0.0, 11.19], [-4.15, 0.79, 13.44], [-5.51, 1.55, 15.69], [-5.61, -0.2, 18.0], [-5.56, 3.22, 6.65], [-6.96, 4.02, 8.94], [-4.17, 2.41, 11.19], [-5.56, 3.21, 13.45], [-6.94, 4.05, 15.76], [-6.75, 2.39, 18.03], [-1.39, 0.81, 6.65], [-2.78, 1.61, 8.94], [-0.0, 0.0, 11.19], [-1.37, 0.8, 13.45], [-2.74, 1.57, 15.76], [-2.63, -0.12, 18.15], [-2.78, 3.22, 6.65], [-4.17, 4.02, 8.94], [-1.39, 2.41, 11.19], [-2.79, 3.2, 13.45], [-4.17, 3.97, 15.76], [-4.1, 2.12, 18.14], [-4.17, 5.63, 6.65], [-5.56, 6.43, 8.94], [-2.78, 4.82, 11.19], [-4.18, 5.62, 13.46], [-5.55, 6.42, 15.76], [-5.57, 4.8, 18.14], [-8.35, 3.22, 6.65], [-6.96, -5.62, 8.94], [-6.96, 2.41, 11.19], [-8.34, 3.24, 13.44], [-6.94, -5.58, 15.76], [-9.5, 2.6, 18.15], [-6.96, -4.01, 6.65], [-1.39, 4.02, 8.94], [-5.57, -4.82, 11.19], [-6.96, -4.01, 13.45], [-1.43, 4.0, 15.75], [-1.4, 2.41, 18.18], [-8.35, -1.6, 6.65], [-2.78, 6.43, 8.94], [-6.96, -2.41, 11.19], [-8.37, -1.61, 13.44], [-2.8, 6.42, 15.75], [-2.96, 4.77, 18.15], [-2.78, 8.04, 6.65], [-1.39, -0.8, 8.94], [-8.35, 0.0, 11.19], [-2.77, 8.04, 13.45], [-1.33, -0.78, 15.76], [-4.12, 7.25, 18.14], [-7.71, -2.01, 31.75], [-1.92, 4.02, 29.5], [-2.38, 5.63, 28.31], [-7.71, -2.0, 27.12], [-1.92, 4.03, 24.89], [-7.69, -2.01, 22.66], [-2.37, 5.61, 21.48], [-1.87, 4.01, 20.28], [-4.23, 1.61, 31.75], [-5.39, 0.41, 29.5], [-5.86, 2.02, 28.31], [-4.24, 1.61, 27.12], [-5.4, 0.41, 24.89], [-4.24, 1.64, 22.66], [-5.89, 2.05, 21.46], [-5.37, 0.49, 20.3], [-1.45, 2.41, 31.75], [-2.61, 1.21, 29.5], [-3.08, 2.82, 28.31], [-1.45, 2.42, 27.12], [-2.61, 1.22, 24.89], [-1.45, 2.42, 22.66], [-3.08, 2.84, 21.46], [-2.62, 1.25, 20.28], [-5.62, -4.02, 31.75], [-6.79, -5.22, 29.5], [-7.25, -3.61, 28.31], [-5.63, -4.01, 27.12], [-6.79, -5.21, 24.89], [-5.63, -4.02, 22.67], [-7.22, -3.61, 21.45], [-6.81, -5.24, 20.28], [-4.93, -1.2, 31.75], [-6.09, -2.4, 29.5], [-6.56, -0.8, 28.31], [-4.93, -1.2, 27.12], [-6.09, -2.4, 24.89], [-4.93, -1.18, 22.66], [-6.52, -0.79, 21.44], [-6.02, -2.4, 20.26], [-2.15, -0.4, 31.75], [-3.31, -1.6, 29.5], [-3.77, 0.01, 28.31], [-2.15, -0.39, 27.12], [-3.31, -1.6, 24.89], [-2.15, -0.39, 22.67], [-3.77, 0.03, 21.47], [-3.26, -1.58, 20.3], [-9.1, 2.81, 31.75], [-3.31, 8.84, 29.5], [-0.99, 0.81, 28.31], [-9.11, 2.82, 27.12], [-3.31, 8.85, 24.89], [-9.12, 2.8, 22.66], [-1.01, 0.79, 21.46], [-3.35, 8.79, 20.27], [-5.62, 6.43, 31.75], [-6.79, 5.23, 29.5], [-4.47, -2.8, 28.31], [-5.63, 6.43, 27.12], [-6.79, 5.23, 24.89], [-5.63, 6.44, 22.68], [-4.45, -2.79, 21.51], [-6.81, 5.26, 20.3], [-2.84, 7.23, 31.75], [-4.0, 6.03, 29.5], [-4.47, 7.64, 28.31], [-2.84, 7.24, 27.12], [-4.0, 6.04, 24.89], [-2.84, 7.22, 22.66], [-4.47, 7.62, 21.51], [-4.02, 5.98, 20.3], [-7.02, 0.8, 31.75], [-8.18, -0.4, 29.5], [-8.64, 1.21, 28.31], [-7.02, 0.81, 27.12], [-8.18, -0.39, 24.89], [-7.02, 0.81, 22.65], [-8.66, 1.17, 21.45], [-8.15, -0.47, 20.31], [-6.32, 3.62, 31.75], [-7.48, 2.41, 29.5], [-7.95, 4.02, 28.31], [-6.32, 3.62, 27.12], [-7.48, 2.42, 24.89], [-6.34, 3.62, 22.66], [-7.96, 4.02, 21.47], [-7.57, 2.41, 20.3], [-3.54, 4.42, 31.75], [-4.7, 3.22, 29.5], [-5.16, 4.83, 28.31], [-3.54, 4.43, 27.12], [-4.7, 3.22, 24.89], [-3.53, 4.42, 22.67], [-5.18, 4.83, 21.52], [-4.74, 3.27, 20.27]], "relaxed_positions_A": [[-4.17, -4.01, 6.65], [-5.56, -3.21, 8.94], [-5.57, 4.82, 11.19], [-4.18, -3.97, 13.47], [-5.61, -3.13, 15.74], [-5.55, -4.66, 18.11], [-5.56, -1.6, 6.65], [-6.96, -0.8, 8.94], [-4.17, -2.41, 11.19], [-5.57, -1.58, 13.45], [-7.02, -0.76, 15.67], [-7.21, -2.3, 18.08], [-6.96, 0.81, 6.65], [-8.35, 1.61, 8.94], [-5.57, 0.0, 11.19], [-6.96, 0.83, 13.42], [-8.32, 1.72, 15.67], [-8.39, 0.2, 17.96], [-2.78, -1.6, 6.65], [-4.17, -0.8, 8.94], [-4.17, 7.23, 11.19], [-2.76, -1.59, 13.46], [-4.14, -0.79, 15.72], [-4.2, -2.41, 18.1], [-4.17, 0.81, 6.65], [-5.56, 1.61, 8.94], [-2.78, 0.0, 11.19], [-4.16, 0.81, 13.43], [-5.53, 1.59, 15.68], [-5.61, -0.12, 17.96], [-5.56, 3.22, 6.65], [-6.96, 4.02, 8.94], [-4.17, 2.41, 11.19], [-5.58, 3.24, 13.45], [-6.95, 4.1, 15.74], [-6.76, 2.46, 18.01], [-1.39, 0.81, 6.65], [-2.78, 1.61, 8.94], [0.0, 0.0, 11.19], [-1.37, 0.83, 13.44], [-2.75, 1.62, 15.72], [-2.68, -0.08, 18.11], [-2.78, 3.22, 6.65], [-4.17, 4.02, 8.94], [-1.39, 2.41, 11.19], [-2.8, 3.22, 13.44], [-4.19, 4.01, 15.75], [-4.1, 2.21, 18.09], [-4.17, 5.63, 6.65], [-5.56, 6.43, 8.94], [-2.78, 4.82, 11.19], [-4.19, 5.64, 13.47], [-5.56, 6.47, 15.76], [-5.56, 4.85, 18.11], [-8.35, 3.22, 6.65], [-6.96, -5.62, 8.94], [-6.96, 2.41, 11.19], [-8.35, 3.27, 13.43], [-6.95, -5.53, 15.73], [-9.56, 2.6, 18.09], [-6.96, -4.01, 6.65], [-1.39, 4.02, 8.94], [-5.57, -4.82, 11.19], [-6.97, -3.97, 13.44], [-1.44, 4.05, 15.72], [-1.39, 2.44, 18.14], [-8.35, -1.6, 6.65], [-2.78, 6.43, 8.94], [-6.96, -2.41, 11.19], [-8.37, -1.59, 13.43], [-2.81, 6.47, 15.74], [-2.93, 4.84, 18.12], [-2.78, 8.04, 6.65], [-1.39, -0.8, 8.94], [-8.35, 0.0, 11.19], [-2.78, 8.05, 13.45], [-1.34, -0.74, 15.74], [-4.15, 7.29, 18.11], [-7.72, -2.0, 31.76], [-1.93, 4.03, 29.51], [-2.39, 5.64, 28.32], [-7.72, -2.0, 27.13], [-1.93, 4.03, 24.9], [-7.7, -2.0, 22.63], [-2.38, 5.62, 21.46], [-1.89, 4.01, 20.26], [-4.24, 1.61, 31.76], [-5.4, 0.41, 29.51], [-5.87, 2.02, 28.32], [-4.25, 1.62, 27.13], [-5.41, 0.42, 24.9], [-4.25, 1.64, 22.63], [-5.89, 2.05, 21.44], [-5.38, 0.49, 20.25], [-1.46, 2.42, 31.76], [-2.62, 1.21, 29.51], [-3.09, 2.82, 28.32], [-1.46, 2.42, 27.13], [-2.62, 1.22, 24.9], [-1.46, 2.42, 22.64], [-3.1, 2.85, 21.43], [-2.62, 1.26, 20.25], [-5.63, -4.01, 31.76], [-6.8, -5.21, 29.51], [-7.26, -3.6, 28.32], [-5.64, -4.0, 27.13], [-6.8, -5.21, 24.9], [-5.64, -4.01, 22.64], [-7.23, -3.6, 21.43], [-6.81, -5.23, 20.26], [-4.94, -1.2, 31.76], [-6.1, -2.4, 29.51], [-6.56, -0.79, 28.32], [-4.94, -1.19, 27.13], [-6.1, -2.39, 24.9], [-4.93, -1.17, 22.63], [-6.53, -0.79, 21.42], [-6.03, -2.4, 20.23], [-2.16, -0.4, 31.76], [-3.32, -1.6, 29.51], [-3.78, 0.01, 28.32], [-2.16, -0.39, 27.13], [-3.32, -1.59, 24.9], [-2.16, -0.38, 22.64], [-3.78, 0.03, 21.44], [-3.27, -1.57, 20.26], [-9.11, 2.82, 31.76], [-3.32, 8.85, 29.51], [-1.0, 0.82, 28.32], [-9.12, 2.82, 27.13], [-3.32, 8.85, 24.9], [-9.13, 2.81, 22.63], [-1.01, 0.8, 21.43], [-3.35, 8.8, 20.23], [-5.63, 6.43, 31.76], [-6.8, 5.23, 29.51], [-4.48, -2.8, 28.32], [-5.64, 6.44, 27.13], [-6.8, 5.24, 24.9], [-5.64, 6.44, 22.65], [-4.45, -2.79, 21.48], [-6.82, 5.27, 20.26], [-2.85, 7.24, 31.76], [-4.01, 6.03, 29.51], [-4.48, 7.64, 28.32], [-2.85, 7.24, 27.13], [-4.01, 6.04, 24.9], [-2.85, 7.23, 22.64], [-4.48, 7.63, 21.48], [-4.03, 5.99, 20.27], [-7.03, 0.81, 31.76], [-8.19, -0.39, 29.51], [-8.65, 1.22, 28.32], [-7.03, 0.82, 27.13], [-8.19, -0.39, 24.9], [-7.03, 0.81, 22.63], [-8.67, 1.18, 21.43], [-8.16, -0.47, 20.25], [-6.33, 3.62, 31.76], [-7.49, 2.42, 29.51], [-7.96, 4.03, 28.32], [-6.33, 3.63, 27.13], [-7.49, 2.43, 24.9], [-6.35, 3.63, 22.64], [-7.97, 4.03, 21.45], [-7.57, 2.42, 20.26], [-3.55, 4.42, 31.76], [-4.71, 3.22, 29.51], [-5.17, 4.83, 28.32], [-3.55, 4.43, 27.13], [-4.71, 3.23, 24.9], [-3.54, 4.43, 22.64], [-5.19, 4.84, 21.49], [-4.75, 3.28, 20.23]], "largest_force_eV_per_A": 0.019}, "run_times": ["structure search with the learned potential PET-MAD and D3 (174 atoms): 183 s on 16 vCPUs (AMD EPYC).", "r²SCAN+rVV10 relaxation of a slab in our DFT code, 3 runs (78 to 174 atoms): 88 to 395 s each on 16 vCPUs (AMD EPYC, Intel Xeon).", "r²SCAN+rVV10 single point of a slab in our DFT code, 3 runs (78 to 174 atoms): 38 to 696 s each on 16 vCPUs (AMD EPYC)."]}